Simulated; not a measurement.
{"formula": "MgTa2O6", "space_group": "Pmn2_1", "property": "orbital make-up of the electronic states", "method": {"name": "r²SCAN, with Löwdin's projections of the states", "program": "our DFT code", "known_error": "In our tests on 61 crystals, our DFT code and VASP agreed within 0.05 eV on a centre and 1 point on a share nine times in ten, but another choice of orbitals often changes a share by 10 to 60% of itself, and typically moves a centre by 0.1 eV, or by 0.3 for an early metal's d and 0.7 for a metal's p."}, "notes": ["Our DFT code projects the states on free atoms' orbitals, made orthogonal by Löwdin's method, and our own script averages over energy, so counts and shares are approximate.", "A shell's centre is the mean energy of the middle 80% of its filled states, over all its element's atoms, and its marks are the means around their 10% and 90% points. Its count includes its share of the bonds, so a formally empty shell has one too.", "What a shell has below the lowest energy that is counted, as in the 2s bands of N, O and F, is left out, so its count can be short.", "Energies are from the valence-band top, and states are counted down to −12 eV. A shell may have gaps between its marks, so its centre is a mean and needn't be a level. Weight in a distant band can pull a mark far out, and the centre too.", "The shares of the highest filled and the lowest empty state are means over any states that are degenerate with them. Those within 0.3 eV can differ, since a flatter band nearby can outweigh that state.", "The rest of the states lies in shells that aren't named, such as most elements' outer s, or in no orbital, as between the atoms. Most metals' empty p shells aren't projected on, so their neighbours' counts and shares take in part of that weight.", "These states are calculated without spin–orbit coupling, which would split Ta 5d.", "The remaining notes are on the crystal's structure and ground state.", "In a wide-gap oxide of Ti, V, Nb, Ta, Mo or W, the gap in r²SCAN is typically 0 to 15% below the measured edge of absorption, by our tests."], "values": {"filled_shells": {"Ta 5d": {"electrons_per_atom": 2.3, "centre_eV": -3.73, "lower_mark_eV": -5.2, "upper_mark_eV": -1.5}, "O 2p": {"electrons_per_atom": 5.0, "centre_eV": -2.3, "lower_mark_eV": -4.8, "upper_mark_eV": -0.5}}, "shares_within_0.3_eV_of_the_valence_band_top_percent": {"O 2p": 97, "Ta 5d": 1, "the rest": 1}, "shares_within_0.3_eV_of_the_conduction_band_bottom_percent": {"Ta 5d": 94, "O 2p": 5, "the rest": 1}, "shares_of_the_highest_filled_state_percent": {"O 2p": 98, "Ta 5d": 1, "the rest": 1}, "shares_of_the_lowest_empty_state_percent": {"Ta 5d": 99, "O 2p": 1}}, "structure": {"cell": {"a": 7.501, "b": 5.493, "c": 5.149}, "sites": [["Mg", "2a", 0, 0.1768, 0], ["Ta", "4b", 0.2475, 0.7387, 0.0233], ["O", "2a", 0, 0.2713, 0.3865], ["O", "2a", 0, 0.7882, 0.1299], ["O", "4b", 0.1827, 0.4356, 0.8545], ["O", "4b", 0.1919, 0.9777, 0.7609]], "relaxed_in": "r²SCAN", "starting_structure": "a calculated one from the Alexandria database"}, "ground_state": {"method": "r²SCAN", "program": "our DFT code", "energy_above_hull_meV_per_atom": 77, "magnetic_order": "none"}, "notes_on_the_results": {"notes": ["The remaining notes are on the crystal's structure and ground state.", "The crystal lies 77 meV per atom above another structure of this formula, one built by analogy with a form of CdTa₂O₆, in space group Pbcn.", "Another structure of this formula, a measured one (COD 2002433) in space group P4_2/mnm, lies 71 meV per atom below the crystal."]}, "run_times": {"this_property": ["Our DFT code, r²SCAN single point with density of states (18 atoms, 100 k-points, 880-point k-mesh for the density of states): 48 s on 16 vCPUs (AMD EPYC)."]}}